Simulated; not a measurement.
{"formula": "ZnF2", "space_group": "P4_2/mnm", "property": "Bader charges", "method": {"name": "r²SCAN, with Bader's analysis of the density", "program": "our DFT code", "known_error": "In our tests on over 100 crystals, our DFT code's and VASP's mean charges of an element differed by 0.01 e in the median, and by about 0.3 e at most, in perchlorates, where our DFT code's match a calculation with all the electrons."}, "notes": ["A Bader charge is not an oxidation state: in a salt it's usually smaller, and in an alloy it also counts how the atoms share the space.", "Our own script averages the atoms' charges, and gives any maximum of the density on a bond between two like atoms of a non-metal or metalloid to those atoms.", "The remaining notes are on the crystal's structure and ground state.", "The gap of a halide in r²SCAN is typically 25 to 35% too narrow, by our tests."], "structure": {"cell": {"a": 4.704, "c": 3.126}, "sites": [["Zn", "2a", 0, 0, 0], ["F", "4f", 0.3032, 0.3032, 0]], "relaxed_in": "r²SCAN", "starting_structure": "a measured one from the Crystallography Open Database"}, "values": {"mean_charges_e": {"Zn": 1.53, "F": -0.77}, "mean_basin_volumes_Å3": {"Zn": 8.6, "F": 13.0}}, "ground_state": {"method": "r²SCAN", "program": "our DFT code", "energy_above_hull_meV_per_atom": 0, "magnetic_order": "none"}, "run_times": {"this_property": ["Our DFT code, r²SCAN single point with Bader charges (6 atoms, 512 k-points): 6 s on 4 vCPUs (AMD EPYC)."]}}